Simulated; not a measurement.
{"formula": "SrThF6", "space_group": "Fm-3m", "property": "effective masses", "method": {"name": "r²SCAN without spin–orbit coupling or phonons, as the bare bands' conductivity masses, averaged over each edge's carriers at 300 K", "program": "The DFT code and BoltzTraP2 26.3.1", "known_error": "We have no test on the bands of thorium, whose masses depend strongly on the functional."}, "notes": ["The distance to the next band is the least at one k-point, among the states within 0.1 eV of the edge.", "In reality an actinide's 5f bands are much changed by spin–orbit coupling and by correlation, which are left out, so the figures for any edge that is made of them are only a rough guide.", "The remaining notes are on the crystal's structure and ground state.", "The gap of a halide in r²SCAN is typically 25 to 35% too narrow, by our tests.", "With spin–orbit coupling a gap in r²SCAN is usually too narrow, so it needn't be nearer the real one than the gap without."], "caution": "The crystal's structure or ground state is in some doubt; see the notes after the results.", "values": {"electron_mass_mₑ": 0.68, "electron_density_of_states_mass_mₑ": 0.68, "effective_density_of_conduction_states_at_300_K_per_cm3": 1.4e+19, "conduction_bottom_at": "Γ", "distance_to_the_next_conduction_band_eV": 0.15, "hole_mass_mₑ": 2.3, "hole_density_of_states_mass_mₑ": 24, "effective_density_of_valence_states_at_300_K_per_cm3": 2.9e+21, "valence_top_at": "X", "distance_to_the_next_valence_band_eV": 0.0}, "structure": {"cell": {"a": 9.311}, "sites": [["Sr", "4a", 0, 0, 0], ["Th", "4b", 0.5, 0.5, 0.5], ["F", "24e", 0.2596, 0, 0]], "relaxed_in": "r²SCAN", "starting_structure": "a calculated one from the Alexandria database"}, "ground_state": {"method": "r²SCAN", "program": "dft", "energy_above_hull_meV_per_atom": 153, "magnetic_order": "none"}, "notes_on_the_results": {"notes": ["The remaining notes are on the crystal's structure and ground state.", "The crystal lies 153 meV per atom above another structure of this formula, one from our own calculations in space group Cmmm."]}, "run_times": {"this_property": ["r²SCAN single point with band energies, 4 runs (8 atoms, 4×4×4 k-mesh): from 6 s (bands at 1 k-point) to 15 s (bands at 124 k-points) on 4 vCPUs (Intel Xeon), summing to 40 s.", "r²SCAN single point with band energies, 3 runs (8 atoms, 4×4×4 k-mesh): from 5 s (bands at 250 k-points) to 17 s (bands at 320 k-points) on 16 vCPUs (Intel Xeon), summing to 30 s.", "BoltzTraP2, band interpolation and Boltzmann transport (8 atoms, 8 bands, 367 irreducible k-points): 13 s on 4 vCPUs (AMD EPYC).", "Together these used 12 vCPU-minutes."]}}